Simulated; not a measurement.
{"formula": "Mg2CoIr5B2", "space_group": "P4/mbm", "property": "surface energy and work function", "of": {"face": "(1 1 0)", "terminations": ["2 Co, with MgIr2 at 0.96 Å beneath it as cut", "MgIr2, with B at 0.68 Å beneath it as cut"]}, "method": {"name": "r²SCAN on a slab", "program": "dft", "known_error": "In our r²SCAN tests on four faces of Fe and Ni, work functions were 0.25 to 1.0 eV too low, and Fe's mean surface energy matched measurement; other magnets' are untested."}, "notes": ["The slab was started in the crystal's magnetic order, and no other was tried at the face.", "The surface stress is rough: in our test on one face of a metal, it went from 0.8 to 1.9 N/m with the mesh and the thickness.", "The moments are sizes, for each element's outermost atoms, however deep those lie. Each is within a sphere whose radius is about 0.4 of its atom's shortest bond, so a change in that bond at the face changes the value by that alone.", "The cut breaks 20.7 Co–Ir (2.57 Å), 20.7 Mg–Ir (2.80 Å), 10.4 Ir–Ir (3.00 Å) and 5.2 Mg–B (2.61 Å) bonds per nm², for the two new faces together.", "The slab's two sides differ, so its energy and stress are their means, and any pair of numbers is in the order of the terminations.", "The slab is bare and stoichiometric. A learned potential (PET-OMat) chose its cut and starting positions, from which r²SCAN relaxed it, with its middle held. A reconstruction may have been missed, and no other thickness was tried.", "The values leave out spin–orbit coupling.", "The remaining notes are on the crystal's structure and ground state.", "r²SCAN can give a metal moments that are too large, or that the real one lacks, and can choose the wrong order."], "caution": "Some of these results are doubtful; see the notes after them.", "structure": {"cell": {"a": 9.376, "c": 2.908}, "sites": [["Mg", "4g", 0.1764, 0.6764, 0], ["Co", "2a", 0, 0, 0], ["Ir", "2c", 0, 0.5, 0.5], ["Ir", "8j", 0.0713, 0.2144, 0.5], ["B", "4g", 0.3735, 0.8735, 0]], "relaxed_in": "r²SCAN", "starting_structure": "a calculated one from the Materials Project", "slab": {"atoms": 80, "thickness_A": 13.3, "surface_cell": {"a": 5.82, "b": 13.26, "gamma": 90.0}}}, "values": {"mean_surface_energy_J_per_m2": 2.21, "work_function_eV": [4.29, 4.81], "mean_tensile_surface_stress_averaged_over_directions_N_per_m": 2.9, "outer_atoms_move_out_from_slab_middle_A": [{"Co": -0.06}, {"Mg": -0.14, "Ir": -0.24}], "moment_within_spheres_of_topmost_atoms_μB": [{"Co": 2.19}, {"Co": 2.31}], "their_moment_within_spheres_in_the_crystal_μB": [{"Co": 2.3}, {"Co": 2.3}]}, "ground_state": {"method": "r²SCAN", "program": "dft", "energy_above_hull_meV_per_atom": 0, "magnetic_order": "antiferromagnetic"}, "notes_on_the_results": {"notes": ["The final run, on a finer mesh than the relaxation's, leaves forces of up to 0.12 eV/Å, so the moves are rough.", "Another cut of this face gives 2.16 J/m²."]}, "run_times": {"this_property": ["The learned potential PET-OMat, first guess at the structure, which DFT may not use (40 atoms): 9 s on 4 vCPUs (Intel Xeon).", "The learned potential PET-OMat, screening and relaxations of candidate slabs, 3 runs (at most 96 atoms): from 37 s (1 face) to 72 s (3 faces) on 16 vCPUs (Intel Xeon), summing to 2.5 min.", "r²SCAN relaxation in a fixed cell, 5 runs (80 atoms, spin-polarised, cell with vacuum, 6 steps): from 92 s (16 k-points) to 46 min (28 k-points) on 16 vCPUs, summing to 69 min.", "r²SCAN single point, 8 runs (spin-polarised): from 98 s (80 atoms, 36 k-points, cell with vacuum) to 9.9 min (80 atoms, 50 k-points, cell with vacuum) on 16 vCPUs, summing to 36 min.", "Together these used 29 vCPU-hours.", "These runs were for 5 cuts of its faces together."]}}